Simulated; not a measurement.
{"formula": "Zn2SiTe4", "space_group": "P-42m", "property": "spin–orbit splittings at the band edges", "method": {"name": "r²SCAN with spin–orbit coupling", "program": "dft", "known_error": "In our tests on 11 semiconductors with no atom heavier than tellurium, r²SCAN's split-off energies were typically 5% under the measured ones (in Carrier and Wei, arXiv:cond-mat/0403409), while its gaps are usually too narrow, and its spin splittings have had only one test against measurement (Sakano et al., arXiv:1205.3005)."}, "notes": ["The bands, and so the gap, were made self-consistent with spin–orbit coupling, with no atom moved."], "caution": "The crystal's structure or ground state is in some doubt; see the notes after the results.", "values": {"r²SCAN_gap_without_the_coupling_eV": 0.11, "r²SCAN_gap_with_the_coupling_eV": 0.0}, "structure": {"cell": {"a": 6.43, "c": 5.267}, "sites": [["Zn", "2e", 0.5, 0, 0], ["Si", "1a", 0, 0, 0], ["Te", "4n", 0.2324, 0.2324, 0.2662]], "relaxed_in": "r²SCAN+rVV10", "starting_structure": "a calculated one from the Alexandria database"}, "ground_state": {"method": "r²SCAN+rVV10", "program": "dft", "energy_above_hull_meV_per_atom": 123, "magnetic_order": "none"}, "notes_on_the_results": {"notes": ["With the coupling any gap is under 0.05 eV in this functional, so there are no band edges to tell of.", "HSE06 with the coupling keeps a gap, of 0.37 eV.", "The remaining notes are on the crystal's structure and ground state.", "In r²SCAN+rVV10, a gap as narrow as this crystal's is often half the real one, or less."]}, "run_times": {"this_property": ["r²SCAN single point, 2 runs (7 atoms): 7 s (48 k-points) and 9 s (160 k-points) on 4 vCPUs (AMD EPYC).", "r²SCAN single point with band energies, 2 runs (7 atoms, 96 k-points): 9 s (bands at 3 k-points) and 30 s (bands at 78 k-points) on 4 vCPUs.", "r²SCAN+SOC single point with band energies (7 atoms, 72 k-points, with a search for the band edges over many further k-points): 2.0 min on 16 vCPUs (Intel Xeon).", "Together these used 36 vCPU-minutes."]}}